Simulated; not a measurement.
{"fragment": "AlBrI2", "formula": "AlBrI2", "face": "D0₂₃-ZrAl₃(110)", "about": "Part of a network of reactions for the thermal atomic layer deposition of ZrAl3 on itself. The slab was cut from the crystal at rev-vdW-DF2's lattice (a = 4.007, c = 17.296 Å), and is 8.6 Å thick, with its lowest 57% of atoms held and Al outermost. In rev-vdW-DF2 it had the lowest surface energy of 26 endings of 5 low-index faces that aren't polar, each in its smallest cell, at chemical potentials midway between those of the film's equilibria with its two neighbouring solids. In rev-vdW-DF2's tests of this slab with Cl, CO and an adatom, a finer k-mesh than the energies' moved an energy of adsorption by up to 0.03 eV (1.9%), a wider cell (where the site was the same) by 0.01 eV (0.7%), and more held layers by 0.05 eV (3.6%), where the percentages are of those energies' mean size. The film is taken to be this form of the crystal, though it may grow in another, or be amorphous.", "method": "Plane-wave PAW DFT. rev-vdW-DF2 made the structures and vibrations, from starts that learned potentials proposed, and r²SCAN+rVV10, optB88-vdW and RPBE are single points on those structures. optB88-vdW is close kin to rev-vdW-DF2, so their agreement shows little, and RPBE has no dispersion, so it binds large fragments too weakly. A star marks what is adsorbed. Each fragment is alone in its cell on a clean face, where a film that grows is crowded and rough. Energies are electronic, with no zero-point energy unless they say so. The slab is Al66Zr18, with its lowest 48 atoms held, in a cell of 1.47 nm² by 25 Å, with a dipole correction. Its k-mesh is 2×2 shifted for structures and 3×3 shifted for energies, which are extrapolated from a Gaussian smearing of 0.2 eV. Each energy had a search for lower electronic states. rev-vdW-DF2's also tested for a magnet, and the other methods have spin only where it found one. Free molecules and solids were relaxed in rev-vdW-DF2 too, in cells and meshes of their own, and each method has one cutoff for them and the slab. Atoms count as bonded within 1.22 times the sum of their covalent radii plus 0.1 Å, and hollows of different stacking aren't told apart. Wavenumbers are with the slab held still, so by the reduced mass the stretch of a bond to one of its atoms is too low, by up to about half where that atom is much the lighter.", "search": "The learned potential PET-MAD relaxed 112 starts, which were made by docking it at random sites. It then tried 64 changes to the lowest. Another learned potential relaxed 144 more starts. DFT relaxed 5 of the proposed structures.", "known_errors": ["Against 9 binding energies of H, O and small molecules on Ru, Rh and Ir, derived from measurements, the mean absolute error was 0.33 eV (29% of the mean size) in rev-vdW-DF2, 0.49 (43%) in r²SCAN+rVV10, 0.33 (29%) in optB88-vdW and 0.29 (25%) in RPBE. In rev-vdW-DF2, all of them were too strong. RPBE's error is mostly that of NH₃ and two alkanes, which it binds too weakly or not at all. In rev-vdW-DF2, 7 differences between them of over 0.2 eV (0.61 on average) were 25% off, and 100% had the right sign. So rev-vdW-DF2 missed our pass mark (0.2 eV and 25%, with differences under 50% off and 85% right in sign). Trends between faces are barely tested. No measured case had a halogen, a precursor or a large ligand, or was on Mo or a compound.", "In all 26 whole reactions that were checked against tabulated enthalpies (of metal halides, carbonyls and RuO₄), all four methods put the way from the gaseous precursor to the film too far uphill, by a mean 1.6 to 1.9 eV a molecule (47% to 57% of the mean size). Their spread doesn't show this error, and how it's shared among the steps is unknown.", "A random 75 early fragments were searched again, about three times as hard and from another seed. In rev-vdW-DF2 that found a state over 0.1 eV lower (3% of a mean formation energy) in 6 of them, by at most 0.8 eV. The larger ones among them had had about 50 to 65 starts on PET-MAD, where later ones have 112."], "first_starts_that_became_something_else_on_PET-MAD": {"AlBrI* + I*": 26, "AlI2* + Br*": 3}, "adsorption_energy_eV": {"reaction": "AlBrI2(g) → AlBrI2*", "rev-vdW-DF2": -2.58, "r²SCAN+rVV10": -2.66, "optB88-vdW": -2.52, "RPBE": -1.56, "range": "1.10 eV, 47% of their mean size (0.14 eV without RPBE)", "signs": "agree"}, "formation_energy_eV": {"reaction": "Al(solid) + HBr(g) + 2 HI(g) → AlBrI2* + 1.5 H2(g)", "rev-vdW-DF2": -5.38, "r²SCAN+rVV10": -5.59, "optB88-vdW": -5.57, "RPBE": -4.31, "range": "1.28 eV, 25% of their mean size (0.21 eV without RPBE)", "signs": "agree"}, "desorption": {"about": "Whole, by detailed balance with an ideal gas, assuming that every collision sticks with no barrier, on 15 sites a nm². It may react sooner. The adsorbate's atoms vibrate harmonically on a rigid slab, with imaginary modes and those under 50 cm⁻¹ raised to that, which understates the entropy of what is loosely bound.", "°C": [200, 300, 400], "rev-vdW-DF2_zero_point_change_on_adsorbing_eV": 0.0, "free_energy_of_adsorption_at_10_Pa_eV": {"rev-vdW-DF2": [-1.21, -0.94, -0.67], "r²SCAN+rVV10": [-1.29, -1.02, -0.75], "optB88-vdW": [-1.15, -0.88, -0.61], "RPBE": [-0.19, 0.08, 0.35]}, "log10_rate_constant_per_s": {"rev-vdW-DF2": [-9.2, -4.7, -1.5], "r²SCAN+rVV10": [-10.1, -5.4, -2.1], "optB88-vdW": [-8.6, -4.2, -1.0], "RPBE": [1.6, 4.3, 6.2], "range": [11.7, 9.7, 8.3], "range_without_RPBE": [1.5, 1.2, 1.1]}}, "in_rev-vdW-DF2": {"bonded": "Al to 4 Al and 1 Zr; Br to 1 Al; I to 1 Al (×2)", "bonds_to_the_slab_Å": {"Al1–Zr(s)": [2.79], "Al1–Al(s)": [2.85, 2.94, 3.03, 3.17], "Br2–Al(s)": [2.53], "I3–Al(s)": [2.87], "I4–Al(s)": [2.96]}, "own_bonds_Å": {"Al1–Br2": 2.61, "Al1–I3": 2.74, "Al1–I4": 2.67}, "bader_charge_e": -1.23, "bader_charges_e": {"Al1": 0.96, "Br2": -0.8, "I3": -0.69, "I4": -0.7}, "work_function_eV": {"clean": 4.21, "with_it": 4.47}, "d_band_centre_of_the_bonded_atoms_when_clean_eV": 1.24, "largest_move_of_a_slab_atom_Å": 0.11, "wavenumbers_cm-1": "20 29 34 53 64 77 84 98 115 197 240 298", "poses_and_their_eV_above_it_on_the_structures_mesh": [["Al to 4 Al and 1 Zr; Br to 1 Al; I to 1 Al (×2)", 0.0], ["Al to 4 Al and 1 Zr; Br to 1 Al; I to 1 Al (×2)", 0.06]], "structure_Å": "Al1 0.00 0.00 1.33; Br2 -0.06 -2.35 2.47; I3 2.30 0.58 2.71; I4 -2.06 1.03 2.67; Zr(s) 0.10 0.05 -1.46; Al(s) 2.61 -0.41 0.03; Al(s) 0.63 -2.47 0.04; Al(s) -2.54 0.61 -0.21; Al(s) -0.47 2.66 -0.33"}, "doubts": ["Some of these results are doubtful; see the notes after them."], "notes_on_the_results": {"doubts": ["In DFT 2 of its 5 starts didn't stay whole, and the lowest of those became AlBrI* + I*, so this minimum may be a high and short-lived one, whose energy is no guide to how strongly the face binds it."]}, "run_times": ["a search for a fragment's poses with the learned potential PET-MAD (88 atoms): 385 s on 16 vCPUs (AMD EPYC).", "relaxations with a learned potential, and not DFT (88 atoms): 23 s on one shared H100.", "rev-vdW-DF2 relaxation of a slab, 6 runs (84 to 88 atoms): 34 to 146 s each on 16 vCPUs (AMD EPYC, Intel Xeon).", "rev-vdW-DF2 single point on a slab, with a search for lower electronic states, 3 runs (84 to 88 atoms): 63 to 1,110 s each on 16 vCPUs (AMD EPYC, Intel Xeon).", "r²SCAN+rVV10 single point on a slab, with a search for lower electronic states, 2 runs (84 to 88 atoms): 99 to 233 s each on 16 vCPUs (AMD EPYC, Intel Xeon).", "optB88-vdW single point on a slab, with a search for lower electronic states, 2 runs (84 to 88 atoms): 37 to 56 s each on 16 vCPUs (AMD EPYC).", "RPBE single point on a slab, with a search for lower electronic states, 2 runs (84 to 88 atoms): 31 to 63 s each on 16 vCPUs (AMD EPYC, Intel Xeon).", "rev-vdW-DF2 force constants of an adsorbate by finite differences in the DFT code (88 atoms): 460 s on 16 vCPUs (Intel Xeon)."]}